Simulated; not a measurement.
{"material": "CuAu(101) on HfGeO₄(001) (scheelite structure)", "family": "metal films on oxides and halides", "design": {"metal": "CuAu(101)", "substrate": "HfGeO4(001)"}, "interface": "CuAu(101) on HfGeO₄(001) (scheelite structure)", "metal_structure": "L1₀", "model": "A clean film on a clean face, at 0 K. It is strained to a common cell with at least six of its atoms to a layer, and never to a smaller one or a multiple of that, even where the two lattices match, so it usually meets the face at many different sites. The work of adhesion is the work to part them, or twice the metal's surface energy if that is less. The contact angle follows from it by the Young–Dupré equation.", "method": "r²SCAN+rVV10 with PAW at 450 eV, in the DFT code. The learned potential PET-MAD searched for the face's reconstruction and the film's placing, and DFT relaxed the lowest that it found, with the ceramic's lower half held and the film's outer layers rigid. There is no dipole correction. Each material's crystal and surface energy, and an insulator's band edges, were calculated once beforehand, and aren't among this design's timed runs.", "check_against_measurements": {"summary": "The work of adhesion was compared with published wetting, mostly read at second hand (Harding 1970, Ogino 1973, Li 1992, Gladkikh 2015, and others). Nearly all is of liquid drops, whose works were divided by 0.78, the median ratio of the liquids' measured tensions to the calculated surface energies. On 46 pairs, changes were 0.73 J/m² off, against 0.84 for predicting none, but changes of substrate alone were no better than predicting none, and Fe, Co and Ni on silica came out about 1 J/m² too low. So the least change is supported only for a change of metal. A single contact angle, fitted to all pairs, does better, at 0.60. Pairs that reacted in the laboratory were left out, though some are allowed here, such as Ti on MgO. The angle was not scored, and the height and the barrier are unchecked. Three pairs that were found later, on Y₂O₃ and BaTiO₃, were missed by 0.4 to 0.6 J/m², and leave those figures nearly as they are. Only 16 of the listed crystals were compared, so the rest are unchecked, as are films of Sb, Bi and compounds.", "properties": {"work of adhesion": {"bar": "missed, with an error in a change of 0.73 J/m² where at most 0.45 was allowed, and 73% of signs right where 80% were needed", "least_change_taken_as_resolved": "0.8 J/m²"}}, "failed": {"a work of adhesion's change between two substrates": "an error in a change of 0.68 J/m², against a bar of 0.45 and 0.60 for predicting no change"}}, "known_limit": "The work to part is the strained film's, while the metal's surface energy is the unstrained one. The contact angle, the cap on the work of adhesion and any interface energy therefore mix the two, and may be biased where the strain changes the film's area by over 5%, as it does in this cell. The size of that bias wasn't calculated.", "warnings": ["The film is perfectly ordered, and none of its elements is let gather at a face. Its contact angle is only formal."], "work_of_adhesion_J_per_m2": 0.73, "work_to_part_J_per_m2": 0.73, "work_to_part_before_sides_relax_J_per_m2": 0.88, "work_to_part_by_PET_MAD_J_per_m2": 0.48, "given_back_as_sides_relax_J_per_m2": {"film": 0.05, "ceramic": 0.1}, "contact_angle_degrees": 119, "metal_surface_energy_J_per_m2": 1.41, "ceramic_surface_energy_mean_of_both_faces_J_per_m2": 1.44, "first_layer_above_highest_ceramic_atom_angstrom": 2.16, "first_layer_to_nearest_ceramic_atom": {"Au–O": {"least_angstrom": 2.48, "mean_angstrom": 2.76, "film_atoms": 5, "film_atoms_near_the_least": 3, "near_means_within_angstrom": 0.35}, "Au–Hf": {"least_angstrom": 3.19, "mean_angstrom": 3.5, "film_atoms": 5, "film_atoms_near_the_least": 3, "near_means_within_angstrom": 0.35}, "Au–Ge": {"least_angstrom": 3.46, "mean_angstrom": 3.71, "film_atoms": 5, "film_atoms_near_the_least": 3, "near_means_within_angstrom": 0.35}, "Cu–O": {"least_angstrom": 2.09, "mean_angstrom": 2.5, "film_atoms": 5, "film_atoms_near_the_least": 3, "near_means_within_angstrom": 0.35}, "Cu–Hf": {"least_angstrom": 3.4, "mean_angstrom": 3.65, "film_atoms": 5, "film_atoms_near_the_least": 3, "near_means_within_angstrom": 0.35}, "Cu–Ge": {"least_angstrom": 3.14, "mean_angstrom": 3.39, "film_atoms": 5, "film_atoms_near_the_least": 3, "near_means_within_angstrom": 0.35}}, "in_the_top_angstrom_of_a_cell_of_the_bare_face": "2 O, 1 Ge and 1 Hf", "area_angstrom2": 70.4, "film_principal_strains": [0.0682, 0.0218], "angle_as_laid_between_film_shortest_in_plane_bond_and_face_shortest_repeat_degrees": 31.0, "k_mesh": [5, 2, 1], "electron_barrier_with_HSE06_edges_eV": 1.86, "ceramic_HSE06_gap_on_its_mesh_eV": 6.27, "barrier_range_over_the_middle_atoms_eV": 0.23, "barrier_definition": "The bulk's HSE06 conduction edge, lined up on the electrostatic potential at the slab's middle atoms, less the slab's r²SCAN+rVV10 Fermi level. The range is the span of those atoms' line-ups. That span is between single sites of a thin, relaxed slab, and isn't the mean's error. In 173 test designs the innermost atoms alone moved the mean by at most about 0.25 eV.", "bulk_HSE06_and_r2SCAN_edges_seconds_on_16_CPUs": 67, "crystals": ["HfGeO₄ is indexed in I41/a, with a = 4.846 Å, c = 10.479 Å, as DFT relaxed it. It started from the Crystallography Open Database's entry 1001684, which PET-MAD relaxed first.", "CuAu is indexed in P4/mmm, with a = 2.845 Å, c = 3.533 Å, as DFT relaxed it. It started from the Crystallography Open Database's entry 9004223, which PET-MAD relaxed first."], "structure_relaxed_by_PET_MAD": {"cell_angstrom": [[4.846, 0.0, 0.0], [0.0, 14.537, 0.0], [0.0, 0.0, 29.419]], "elements": ["O", "O", "O", "O", "O", "O", "Hf", "Hf", "Hf", "Ge", "Ge", "Ge", "O", "O", "O", "O", "O", "O", "O", "O", "O", "O", "O", "O", "Ge", "Ge", "Ge", "Hf", "Hf", "Hf", "O", "O", "O", "O", "O", "O", "O", "O", "O", "O", "O", "O", "Hf", "Hf", "Hf", "Ge", "Ge", "Ge", "O", "O", "O", "O", "O", "O", "O", "O", "O", "O", "O", "O", "Hf", "Hf", "Hf", "Ge", "Ge", "Ge", "O", "O", "O", "O", "O", "O", "Cu", "Cu", "Cu", "Cu", "Cu", "Au", "Au", "Au", "Au", "Au", "Cu", "Cu", "Cu", "Cu", "Cu", "Au", "Au", "Au", "Au", "Au", "Cu", "Cu", "Cu", "Cu", "Cu", "Au", "Au", "Au", "Au", "Au", "Cu", "Cu", "Cu", "Cu", "Cu", "Au", "Au", "Au", "Au", "Au"], "positions_angstrom": [[1.046, 1.183, 5.5], [1.046, 6.029, 5.5], [1.046, 10.874, 5.5], [3.799, 3.662, 5.5], [3.799, 8.507, 5.5], [3.799, 13.353, 5.5], [2.423, 4.845, 6.467], [2.423, 9.691, 6.467], [2.423, 14.537, 6.467], [0.0, 2.422, 6.219], [0.0, 7.268, 6.219], [0.0, 12.114, 6.219], [1.24, 3.304, 7.172], [1.24, 8.15, 7.172], [1.24, 12.995, 7.172], [3.606, 1.541, 7.172], [3.606, 6.387, 7.172], [3.606, 11.232, 7.172], [3.52, 4.006, 8.188], [3.52, 8.852, 8.188], [3.52, 13.697, 8.188], [1.326, 0.839, 8.188], [1.326, 5.685, 8.188], [1.326, 10.53, 8.188], [4.846, 14.537, 9.004], [4.846, 4.846, 9.004], [4.846, 9.691, 9.004], [2.423, 2.423, 9.004], [2.423, 7.268, 9.004], [2.423, 12.114, 9.004], [4.01, 1.3, 9.866], [4.01, 6.145, 9.866], [4.01, 10.991, 9.866], [0.836, 3.546, 9.866], [0.836, 8.392, 9.866], [0.836, 13.237, 9.866], [1.59, 1.32, 10.815], [1.589, 6.169, 10.81], [1.589, 11.017, 10.819], [3.261, 3.531, 10.804], [3.26, 8.379, 10.825], [3.26, 13.223, 10.827], [4.842, 2.421, 11.604], [4.851, 7.275, 11.61], [4.848, 12.121, 11.619], [2.42, 14.54, 11.639], [2.43, 4.851, 11.617], [2.423, 9.699, 11.634], [3.718, 0.855, 12.517], [3.732, 5.704, 12.485], [3.726, 10.543, 12.513], [1.112, 4.001, 12.463], [1.102, 8.856, 12.478], [1.099, 13.703, 12.486], [1.146, 1.559, 13.493], [1.166, 6.401, 13.494], [1.16, 11.245, 13.507], [3.691, 3.304, 13.469], [3.713, 8.116, 13.534], [3.714, 12.987, 13.521], [4.85, 14.554, 14.208], [4.855, 4.846, 14.152], [4.856, 9.689, 14.188], [2.412, 2.451, 14.355], [2.429, 7.25, 14.407], [2.429, 12.119, 14.388], [1.426, 3.709, 15.11], [1.454, 8.546, 15.117], [1.458, 13.404, 15.12], [3.425, 1.275, 15.228], [3.402, 5.963, 15.199], [3.42, 10.884, 15.222], [3.37, 5.36, 17.228], [3.496, 7.986, 17.556], [3.39, 10.853, 17.307], [3.514, 13.739, 17.528], [3.43, 16.346, 17.271], [5.772, 6.519, 17.467], [5.728, 9.429, 17.436], [5.746, 12.29, 17.466], [5.804, 15.184, 17.432], [5.48, 18.136, 17.453], [5.268, 5.031, 19.578], [5.252, 7.972, 19.589], [5.229, 10.851, 19.549], [5.256, 13.77, 19.584], [5.26, 16.674, 19.561], [2.816, 6.465, 19.583], [2.801, 9.433, 19.565], [2.826, 12.292, 19.556], [2.804, 15.249, 19.589], [2.876, 18.126, 19.328], [2.258, 5.047, 21.703], [2.258, 7.955, 21.703], [2.258, 10.862, 21.703], [2.258, 13.769, 21.703], [2.258, 16.677, 21.703], [4.68, 6.501, 21.703], [4.68, 9.408, 21.703], [4.68, 12.316, 21.703], [4.68, 15.223, 21.703], [4.68, 18.131, 21.703], [4.164, 5.047, 23.919], [4.164, 7.955, 23.919], [4.164, 10.862, 23.919], [4.164, 13.769, 23.919], [4.164, 16.677, 23.919], [1.741, 6.501, 23.919], [1.741, 9.408, 23.919], [1.741, 12.316, 23.919], [1.741, 15.223, 23.919], [1.741, 18.131, 23.919]]}, "structure_relaxed_by_DFT": {"cell_angstrom": [[4.846, 0.0, 0.0], [0.0, 14.537, 0.0], [0.0, 0.0, 29.419]], "elements": ["O", "O", "O", "O", "O", "O", "Hf", "Hf", "Hf", "Ge", "Ge", "Ge", "O", "O", "O", "O", "O", "O", "O", "O", "O", "O", "O", "O", "Ge", "Ge", "Ge", "Hf", "Hf", "Hf", "O", "O", "O", "O", "O", "O", "O", "O", "O", "O", "O", "O", "Hf", "Hf", "Hf", "Ge", "Ge", "Ge", "O", "O", "O", "O", "O", "O", "O", "O", "O", "O", "O", "O", "Hf", "Hf", "Hf", "Ge", "Ge", "Ge", "O", "O", "O", "O", "O", "O", "Cu", "Cu", "Cu", "Cu", "Cu", "Au", "Au", "Au", "Au", "Au", "Cu", "Cu", "Cu", "Cu", "Cu", "Au", "Au", "Au", "Au", "Au", "Cu", "Cu", "Cu", "Cu", "Cu", "Au", "Au", "Au", "Au", "Au", "Cu", "Cu", "Cu", "Cu", "Cu", "Au", "Au", "Au", "Au", "Au"], "positions_angstrom": [[1.046, 1.183, 5.5], [1.046, 6.029, 5.5], [1.046, 10.874, 5.5], [3.799, 3.662, 5.5], [3.799, 8.507, 5.5], [3.799, 13.353, 5.5], [2.423, 4.845, 6.467], [2.423, 9.691, 6.467], [2.423, 14.537, 6.467], [0.0, 2.422, 6.219], [0.0, 7.268, 6.219], [0.0, 12.114, 6.219], [1.24, 3.304, 7.172], [1.24, 8.15, 7.172], [1.24, 12.995, 7.172], [3.606, 1.541, 7.172], [3.606, 6.387, 7.172], [3.606, 11.232, 7.172], [3.52, 4.006, 8.188], [3.52, 8.852, 8.188], [3.52, 13.697, 8.188], [1.326, 0.839, 8.188], [1.326, 5.685, 8.188], [1.326, 10.53, 8.188], [4.846, 14.537, 9.004], [4.846, 4.846, 9.004], [4.846, 9.691, 9.004], [2.423, 2.423, 9.004], [2.423, 7.268, 9.004], [2.423, 12.114, 9.004], [4.01, 1.3, 9.866], [4.01, 6.145, 9.866], [4.01, 10.991, 9.866], [0.836, 3.546, 9.866], [0.836, 8.392, 9.866], [0.836, 13.237, 9.866], [1.595, 1.317, 10.798], [1.594, 6.165, 10.792], [1.593, 11.015, 10.799], [3.269, 3.538, 10.787], [3.267, 8.387, 10.808], [3.269, 13.231, 10.808], [4.852, 2.426, 11.641], [4.86, 7.282, 11.647], [4.858, 12.127, 11.658], [2.436, 14.547, 11.65], [2.444, 4.858, 11.63], [2.433, 9.706, 11.645], [3.732, 0.858, 12.506], [3.752, 5.699, 12.473], [3.731, 10.549, 12.503], [1.132, 4.002, 12.452], [1.111, 8.864, 12.459], [1.119, 13.706, 12.473], [1.159, 1.551, 13.466], [1.182, 6.391, 13.459], [1.166, 11.237, 13.475], [3.734, 3.309, 13.438], [3.751, 8.12, 13.497], [3.755, 12.995, 13.49], [4.886, 14.555, 14.267], [4.89, 4.845, 14.2], [4.879, 9.687, 14.241], [2.448, 2.439, 14.322], [2.461, 7.243, 14.379], [2.46, 12.11, 14.347], [1.501, 3.715, 15.067], [1.519, 8.557, 15.057], [1.523, 13.397, 15.076], [3.431, 1.262, 15.182], [3.415, 5.957, 15.144], [3.417, 10.877, 15.174], [3.344, 5.323, 17.193], [3.491, 7.958, 17.472], [3.33, 10.838, 17.265], [3.503, 13.764, 17.449], [3.409, 16.37, 17.253], [5.746, 6.5, 17.379], [5.646, 9.445, 17.332], [5.675, 12.276, 17.391], [5.766, 15.184, 17.324], [5.412, 18.144, 17.365], [5.25, 5.019, 19.502], [5.232, 7.965, 19.5], [5.202, 10.838, 19.478], [5.223, 13.765, 19.498], [5.248, 16.672, 19.48], [2.767, 6.47, 19.49], [2.745, 9.419, 19.457], [2.786, 12.289, 19.448], [2.738, 15.23, 19.498], [2.842, 18.116, 19.237], [2.204, 5.039, 21.588], [2.204, 7.946, 21.588], [2.204, 10.854, 21.588], [2.204, 13.761, 21.588], [2.204, 16.668, 21.588], [4.627, 6.492, 21.588], [4.627, 9.4, 21.588], [4.627, 12.307, 21.588], [4.627, 15.215, 21.588], [4.627, 18.122, 21.588], [4.111, 5.039, 23.804], [4.111, 7.946, 23.804], [4.111, 10.854, 23.804], [4.111, 13.761, 23.804], [4.111, 16.668, 23.804], [1.688, 6.492, 23.804], [1.688, 9.4, 23.804], [1.688, 12.307, 23.804], [1.688, 15.215, 23.804], [1.688, 18.122, 23.804]]}, "run_times": ["search of a film's placings with PET-MAD (112 atoms): 132 s on 16 vCPUs (AMD EPYC).", "r²SCAN+rVV10 relaxation of a slab, 5 runs (40 to 112 atoms): 42 to 538 s each on 16 vCPUs (AMD EPYC, Intel Xeon).", "r²SCAN+rVV10 levels of a slab (112 atoms): 118 s on 16 vCPUs (Intel Xeon)."]}